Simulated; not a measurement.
{"material": "amorphous SiO₂/largely crystalline HfO₂ with an oxide layer of 75% Ti and 25% Nb", "family": "dipole layers between amorphous silica and largely crystalline hafnia", "design": {"dopant": "Ti", "codopant": "Nb", "share": 25}, "added_cations_1e14_per_cm2": {"Nb": 1.81, "Ti": 5.44}, "method": "Learned potentials made this structure. NEP89 quenched the two films, and PET-MAD relaxed them, and then, with every mass set to 25 u, melted the middle of the stack at 5000 K, held it at 3200 K for 4.5 ps, cooled it to 1400 K in 9 ps and then to 100 K, and relaxed it. r²SCAN at 500 eV (PAW, Γ point, dipole correction) then relaxed it for up to 12 steps, towards 0.12 eV/Å. Atoms tagged 0 stayed where the potentials put them, and those tagged 2 moved as one body. The undoped stacks' and crystalline oxides' values were calculated beforehand in the DFT code, with the same PAW files. A threshold shift is the vacuum step of a blank, which is the same stack with a layer of HfO₂, less this stack's.", "check_against_measurements": "This method missed its check: for six elements, differences between mean shifts were 0.32 V off, where 0.25 was allowed and predicting no change gives 0.44. That supports a large change's direction, and not its size. The other quantities are unchecked. No measured shift was compared for Nb. Measured with Ti alone, in other stacks: about +0.25 V for 1 nm of its oxide (Maeng et al., Applied Physics Letters 96, 082905, 2010).", "limits": "There is no silicon channel, gate metal or fixed charge, and the layer was put at the interface by hand. The potentials have no explicit long-range electrostatics. PET-MAD's energies favour large dipoles more than r²SCAN's do, so it probably exaggerates differences between layers. The slab's free faces can set its gap. The melt's height is fixed by an assumed volume for each oxide, which the added thickness mostly repeats.", "note": "This is one small glass. Its step scatters from glass to glass by 0.6 to 1.2 V, depending on the layer, so only the mean of many is a prediction. A state's shares are as the DFT code divides it among the atoms, and another division would give other shares.", "zero_of_the_shifts": "The blank only adds HfO₂ to HfO₂, which should shift nothing, yet its vacuum step lies 0.26 ± 0.05 V from that of the stack with no layer, for an unknown cause. So the zero of these shifts is unsure by about that much, and those from the blank were mostly more negative than the measured ones. This layer's mean shift is negative from the blank and positive from the stack with no layer, so the calculation doesn't show which way it moves a threshold.", "threshold_shift_of_all_cells_V": {"mean": -0.107, "standard_error": 0.066, "cells": 125, "mean_from_the_stack_with_no_layer": 0.155}, "r2SCAN": {"vacuum_step_hafnia_less_silica_eV": -1.144, "slab_gap_eV": 3.215, "highest_filled_state_shares": {"Si": 0.0, "O": 0.95, "Hf": 0.05, "Ti": 0.0, "Nb": 0.0}, "lowest_empty_state_shares": {"Si": 0.0, "O": 0.2, "Hf": 0.02, "Ti": 0.69, "Nb": 0.08}, "threshold_shift_V": -0.472, "largest_force_left_eV_per_angstrom": 1.218, "dopants": {"Nb": {"effective_coordination_number": 5.33, "oxygen_bond_angstrom": 1.964, "share_of_its_oxygens_on_Si": 0.08, "share_of_its_oxygens_on_Hf": 0.58}, "Ti": {"effective_coordination_number": 4.23, "oxygen_bond_angstrom": 1.868, "share_of_its_oxygens_on_Si": 0.18, "share_of_its_oxygens_on_Hf": 0.59}}, "Si_O_Si_bridges": 43, "oxygens_on_one_Si": 10, "O_O_bonds": 0}, "structure_from_the_learned_potentials": {"cell_angstrom": [10.5, 10.5, 29.0], "elements": "Si O Si O O O O O O Si O O O O Si Si O Si O Si O O O O Si O Si Si O O Si O O Si Si Si O O O Si O Si O O O Si Si Si Si O O O O O O O O O O O Si Si O O Si O O Si O O O O Hf O O O O O O O O O O O Hf Hf Hf O Hf O O O O O Hf Hf O O Hf O Hf O O O Hf O O O O Hf Hf O O Hf O O O O Hf Hf O O Hf Hf O O Hf O O Hf O O O Hf Hf O O O Hf O Hf O Hf O Ti O O O O Nb O O O O O O Ti Ti Nb O O Ti Ti O O O O Ti O", "tags": "1110101011001010111000011000011000001001101011011110011011100010000111001111212221121112122211122121222212112221222121112112111221111221122122221111111111111111111111111", "positions_angstrom": [[6.58, 9.2, 10.893], [10.124, 1.002, 10.306], [2.395, 10.099, 11.098], [9.895, 1.526, 6.158], [6.348, 2.931, 12.085], [2.95, 8.216, 5.436], [0.382, 5.034, 17.392], [3.954, 6.67, 8.861], [9.017, 9.943, 12.532], [10.23, 0.284, 11.853], [7.539, 0.433, 5.39], [5.524, 9.154, 5.361], [1.265, 6.772, 11.721], [8.316, 4.594, 7.802], [4.705, 0.064, 12.957], [4.426, 3.384, 8.684], [0.765, 7.857, 16.9], [7.207, 4.642, 8.927], [9.93, 5.664, 14.836], [0.412, 2.685, 6.701], [1.203, 8.597, 7.348], [1.874, 0.763, 8.326], [1.94, 2.366, 6.285], [7.064, 6.129, 9.58], [7.926, 6.458, 10.918], [10.326, 4.081, 6.136], [7.068, 9.426, 5.832], [8.041, 10.284, 8.431], [0.317, 2.795, 8.33], [5.4, 8.558, 10.029], [10.388, 5.203, 18.94], [9.375, 7.399, 7.382], [2.1, 6.208, 6.931], [9.219, 7.242, 5.764], [4.06, 9.236, 6.091], [2.875, 1.327, 7.136], [0.483, 2.114, 17.84], [3.12, 4.274, 8.356], [8.546, 5.795, 5.439], [7.607, 3.802, 11.685], [6.058, 9.97, 12.212], [1.636, 7.568, 6.158], [4.885, 10.496, 14.552], [5.764, 4.244, 8.331], [7.788, 3.659, 10.099], [4.737, 2.964, 11.882], [8.265, 1.59, 6.267], [4.092, 8.305, 9.121], [0.425, 6.69, 10.366], [4.45, 3.093, 10.289], [7.512, 7.949, 11.45], [0.289, 7.352, 5.231], [3.415, 0.221, 6.092], [9.439, 6.022, 10.529], [2.87, 9.079, 9.886], [9.588, 9.929, 8.095], [8.806, 3.641, 12.746], [7.523, 10.118, 9.945], [5.003, 5.028, 16.63], [7.849, 1.303, 7.846], [10.303, 8.498, 8.145], [2.657, 5.803, 8.405], [1.35, 5.865, 9.343], [7.112, 9.356, 7.464], [8.732, 4.411, 6.258], [4.313, 8.902, 7.642], [8.168, 8.371, 5.23], [0.917, 1.528, 9.406], [4.053, 4.09, 12.83], [0.042, 8.119, 9.681], [4.19, 2.051, 7.782], [7.878, 3.098, 5.765], [9.582, 1.909, 19.493], [4.233, 6.014, 20.185], [3.134, 0.689, 17.615], [4.492, 6.501, 14.788], [0.747, 4.331, 23.769], [0.915, 8.564, 19.879], [4.249, 4.332, 23.769], [0.748, 9.581, 23.77], [9.5, 1.922, 21.76], [0.964, 5.748, 20.042], [1.603, 7.493, 14.401], [7.749, 9.58, 23.769], [4.376, 10.174, 16.457], [9.496, 6.764, 16.522], [5.706, 7.7, 19.758], [4.25, 9.58, 23.769], [2.462, 7.399, 19.661], [5.999, 9.898, 21.95], [5.997, 1.924, 21.76], [9.5, 9.897, 21.949], [2.71, 9.215, 15.788], [6.053, 6.357, 18.384], [6.201, 6.732, 16.266], [2.498, 8.43, 23.34], [4.245, 7.14, 23.707], [4.845, 8.228, 16.707], [9.5, 3.18, 23.342], [5.645, 3.291, 18.997], [4.249, 5.765, 22.239], [7.751, 4.331, 23.77], [7.751, 7.139, 23.71], [4.25, 1.89, 23.716], [3.008, 7.171, 16.029], [2.498, 4.649, 21.951], [9.335, 9.835, 18.423], [7.805, 0.962, 20.165], [9.5, 4.644, 21.947], [5.999, 3.18, 23.343], [9.5, 8.429, 23.341], [4.183, 0.939, 20.091], [0.749, 7.138, 23.714], [4.25, 0.518, 22.244], [2.493, 7.176, 21.756], [6.163, 4.236, 14.516], [0.75, 1.89, 23.715], [8.968, 2.997, 15.108], [8.003, 4.985, 14.369], [5.992, 1.471, 19.455], [2.501, 1.928, 21.761], [4.328, 1.554, 12.494], [9.464, 8.351, 19.752], [2.499, 3.182, 23.344], [0.775, 0.932, 20.108], [9.621, 3.891, 19.473], [2.449, 1.614, 19.151], [6.0, 4.648, 21.951], [6.0, 7.173, 21.758], [4.494, 4.831, 18.51], [7.468, 8.546, 19.941], [7.74, 8.117, 16.926], [9.396, 6.563, 18.716], [7.75, 0.515, 22.242], [0.748, 5.767, 22.24], [0.855, 2.811, 15.379], [2.373, 5.216, 15.532], [7.749, 1.889, 23.712], [0.75, 0.517, 22.243], [2.786, 3.508, 18.366], [7.751, 5.764, 22.24], [9.502, 7.173, 21.758], [5.999, 8.43, 23.339], [2.5, 9.901, 21.952], [0.7, 6.27, 13.4], [3.448, 9.78, 12.295], [4.017, 8.649, 19.578], [9.539, 7.096, 12.819], [2.989, 6.446, 17.931], [4.301, 4.477, 14.735], [0.967, 4.424, 13.082], [2.108, 1.18, 10.614], [6.046, 0.14, 17.802], [8.432, 1.782, 17.803], [8.307, 0.245, 15.857], [0.114, 1.532, 12.839], [0.835, 9.05, 15.533], [1.878, 3.757, 16.554], [9.682, 1.693, 16.332], [7.334, 5.413, 12.057], [7.875, 5.478, 16.348], [8.549, 8.33, 13.512], [7.84, 9.962, 17.356], [9.591, 8.387, 15.043], [3.51, 3.068, 15.689], [7.321, 7.042, 14.362], [0.34, 0.257, 15.756], [10.458, 3.099, 13.703], [0.957, 9.716, 11.747]]}, "structure_after_r2SCAN": {"cell_angstrom": [10.5, 10.5, 29.0], "elements": "Si O Si O O O O O O Si O O O O Si Si O Si O Si O O O O Si O Si Si O O Si O O Si Si Si O O O Si O Si O O O Si Si Si Si O O O O O O O O O O O Si Si O O Si O O Si O O O O Hf O O O O O O O O O O O Hf Hf Hf O Hf O O O O O Hf Hf O O Hf O Hf O O O Hf O O O O Hf Hf O O Hf O O O O Hf Hf O O Hf Hf O O Hf O O Hf O O O Hf Hf O O O Hf O Hf O Hf O Ti O O O O Nb O O O O O O Ti Ti Nb O O Ti Ti O O O O Ti O", "tags": "1110101011001010111000011000011000001001101011011110011011100010000111001111212221121112122211122121222212112221222121112112111221111221122122221111111111111111111111111", "positions_angstrom": [[6.581, 9.228, 10.896], [10.132, 1.066, 10.272], [2.401, 10.143, 11.069], [9.895, 1.526, 6.158], [6.423, 2.978, 12.128], [2.95, 8.216, 5.436], [0.491, 5.52, 17.231], [3.954, 6.67, 8.861], [9.023, 10.138, 12.487], [10.281, 0.399, 11.816], [7.539, 0.433, 5.39], [5.524, 9.154, 5.361], [1.398, 6.923, 11.737], [8.316, 4.594, 7.802], [4.69, 0.132, 12.944], [4.426, 3.384, 8.684], [0.202, 8.526, 17.367], [7.198, 4.673, 8.907], [10.035, 5.85, 14.714], [0.412, 2.685, 6.701], [1.203, 8.597, 7.348], [1.874, 0.763, 8.326], [1.94, 2.366, 6.285], [7.116, 6.169, 9.554], [7.977, 6.515, 10.886], [10.326, 4.081, 6.136], [7.068, 9.426, 5.832], [8.041, 10.284, 8.431], [0.317, 2.795, 8.33], [5.412, 8.556, 10.035], [10.589, 5.634, 18.815], [9.375, 7.399, 7.382], [2.1, 6.208, 6.931], [9.219, 7.242, 5.764], [4.06, 9.236, 6.091], [2.875, 1.327, 7.136], [0.707, 2.489, 17.628], [3.12, 4.274, 8.356], [8.546, 5.795, 5.439], [7.656, 3.854, 11.647], [6.036, 10.011, 12.205], [1.636, 7.568, 6.158], [4.797, 10.619, 14.548], [5.764, 4.244, 8.331], [7.759, 3.684, 10.069], [4.824, 2.991, 11.835], [8.265, 1.59, 6.267], [4.103, 8.305, 9.125], [0.489, 6.755, 10.416], [4.526, 3.042, 10.256], [7.58, 8.009, 11.409], [0.289, 7.352, 5.231], [3.415, 0.221, 6.092], [9.505, 6.066, 10.581], [2.888, 9.097, 9.886], [9.588, 9.929, 8.095], [8.928, 3.729, 12.594], [7.499, 10.16, 9.939], [4.839, 5.73, 16.382], [7.849, 1.303, 7.846], [10.303, 8.498, 8.145], [2.657, 5.803, 8.405], [1.385, 5.892, 9.39], [7.112, 9.356, 7.464], [8.732, 4.411, 6.258], [4.313, 8.902, 7.642], [8.168, 8.371, 5.23], [0.93, 1.56, 9.387], [4.154, 4.229, 12.634], [0.06, 8.146, 9.684], [4.19, 2.051, 7.782], [7.878, 3.098, 5.765], [9.749, 2.306, 19.299], [4.357, 6.635, 19.944], [3.279, 1.25, 17.444], [4.505, 6.741, 14.219], [0.923, 4.958, 23.526], [1.108, 9.184, 19.795], [4.424, 4.958, 23.526], [0.924, 10.207, 23.526], [9.676, 2.549, 21.516], [1.156, 6.382, 19.806], [1.587, 7.788, 14.644], [7.924, 10.206, 23.525], [4.416, 10.448, 16.496], [9.613, 6.916, 16.432], [5.927, 8.225, 19.473], [4.425, 10.206, 23.526], [2.634, 8.013, 19.414], [6.175, 10.524, 21.706], [6.172, 2.551, 21.517], [9.675, 10.523, 21.705], [2.688, 9.351, 16.237], [6.198, 6.762, 18.204], [6.444, 7.076, 16.09], [2.673, 9.056, 23.097], [4.421, 7.766, 23.464], [5.082, 8.517, 16.347], [9.675, 3.807, 23.099], [5.71, 3.838, 18.691], [4.425, 6.392, 21.996], [7.926, 4.957, 23.527], [7.927, 7.765, 23.466], [4.426, 2.517, 23.473], [3.303, 7.383, 15.787], [2.674, 5.276, 21.708], [9.461, 10.596, 18.304], [7.912, 1.537, 19.932], [9.675, 5.271, 21.704], [6.175, 3.806, 23.1], [9.675, 9.056, 23.097], [4.36, 1.489, 19.876], [0.924, 7.765, 23.47], [4.426, 1.144, 22.0], [2.668, 7.802, 21.512], [6.238, 4.525, 14.513], [0.925, 2.516, 23.472], [9.063, 3.291, 14.936], [8.149, 5.102, 14.285], [6.131, 2.037, 19.203], [2.676, 2.554, 21.518], [4.355, 1.633, 12.494], [9.779, 8.761, 19.237], [2.674, 3.808, 23.101], [0.965, 1.417, 19.914], [10.094, 4.24, 19.4], [2.592, 2.162, 18.994], [6.176, 5.274, 21.708], [6.175, 7.8, 21.514], [4.549, 5.387, 18.324], [7.704, 9.07, 19.444], [7.911, 8.414, 16.824], [9.374, 6.774, 18.666], [7.926, 1.142, 21.999], [0.924, 6.393, 21.996], [0.942, 3.075, 15.204], [2.43, 5.491, 15.235], [7.924, 2.515, 23.468], [0.926, 1.144, 22.0], [2.894, 4.033, 18.163], [7.927, 6.391, 21.997], [9.678, 7.799, 21.514], [6.174, 9.057, 23.096], [2.676, 10.528, 21.709], [0.877, 6.462, 13.453], [3.431, 9.859, 12.292], [4.257, 9.189, 19.056], [9.74, 7.288, 12.76], [2.98, 6.911, 17.73], [4.406, 4.838, 14.436], [1.055, 4.624, 12.937], [2.127, 1.231, 10.588], [6.158, 0.542, 17.669], [8.605, 2.589, 17.594], [8.399, 0.625, 15.888], [0.259, 1.646, 12.755], [0.83, 9.343, 15.814], [2.092, 3.996, 16.309], [9.801, 2.066, 16.247], [7.387, 5.474, 12.036], [7.983, 5.698, 16.254], [8.727, 8.505, 13.45], [7.916, 10.236, 17.325], [9.716, 8.61, 14.973], [3.65, 3.419, 15.537], [7.467, 7.248, 14.259], [0.464, 0.546, 15.687], [10.584, 3.266, 13.521], [0.952, 9.775, 11.694]]}, "run_times": ["melt and quench of 2 cells with the learned potential PET-MAD, 64 runs (169 atoms): 2,472 to 5,498 s each on 4 vCPUs (AMD EPYC, Intel Xeon).", "r²SCAN relaxation, 127 runs (169 atoms): 113 to 826 s each on 16 vCPUs (AMD EPYC, Intel Xeon).", "HSE06 single point, 4 runs (169 atoms): 507 to 950 s each on 16 vCPUs (AMD EPYC, Intel Xeon)."]}